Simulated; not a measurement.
{"formula": "Sc6NiSi2", "space_group": "P-62m", "property": "magnetic ground state among collinear orders", "method": {"name": "r²SCAN", "program": "dft", "known_error": "On metals with no moment on V to Ni or in an f shell in our tests, it told rightly whether a magnet has a net moment or is an antiferromagnet in 4 of 7, gave moments to 7 of 18 that have no magnetic order, and made weak magnets' moments several times too large. Its competing phases and elements may have used any of our builds. Put on one zero, their energies agreed within 0.13 meV per atom in nine of ten, but about one magnetic run in fifty ended in another state."}, "notes": ["The moments are spins alone, and a site's is that within a sphere whose radius is about 0.4 of its atom's shortest bond.", "A label such as Sc1 counts that element's sites, in the structure's order.", "The polarisation is averaged over about 0.1 eV.", "Moments that are too large can reverse the polarisation's sign, as they do in iron.", "In our tests r²SCAN made most magnetic metals' net moments too large, a few by over half. A weak moment can be several times too large, and even a large one may not be real."], "caution": "Some of these results are doubtful; see the notes after them.", "structure": {"cell": {"a": 7.418, "c": 3.741}, "sites": [["Sc", "3f", 0.4073, 0, 0], ["Sc", "3g", 0.7493, 0, 0.5], ["Ni", "1a", 0, 0, 0], ["Si", "2d", "1/3", "2/3", 0.5]], "relaxed_in": "r²SCAN", "starting_structure": "a calculated one from the Open Quantum Materials Database"}, "values": {"magnetic_order": "ferromagnetic", "kind_of_order_is_decided_in_this_method": true, "net_moment_μB_per_formula_unit": 3.19, "magnetisation_T": 0.21, "site_moments_μB": {"Sc1": 0.34, "Sc2": 0.2, "Ni": 0.18, "Si": -0.05}, "spin_polarisation_at_fermi_level_percent": 72, "list_of_orders": [{"order": "parallel spins", "energy_meV_per_magnetic_atom": 0}, {"order": "no moments", "energy_meV_per_magnetic_atom": 54}]}, "ground_state": {"method": "r²SCAN", "program": "dft", "energy_above_hull_meV_per_atom": 50}, "notes_on_the_results": {"notes": ["By their coarse meshes of k-points, the list's energies can be several meV off.", "This is the lowest state found from eight collinear starts. The list's distances and energies, per Sc or Ni atom, are from rougher runs with fewer k-points, on the structure relaxed from parallel spins. With the two compared states relaxed and with the full k-points, the best other state lies 47 meV per Sc or Ni atom higher."]}}